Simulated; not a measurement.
{"formula": "V2CrPt8", "space_group": "C2/m", "property": "Bader charges", "method": {"name": "r²SCAN, with Bader's analysis of the density", "program": "our DFT code", "known_error": "In our tests on over 100 crystals, our DFT code's and VASP's mean charges of an element differed by 0.01 e in the median, and by about 0.3 e at most, in perchlorates, where our DFT code's match a calculation with all the electrons."}, "notes": ["Sites are numbered by element in the order of the structure's list, and are given only where an element's atoms differ by 0.05 e or more.", "A Bader charge is not an oxidation state: in a salt it's usually smaller, and in an alloy it also counts how the atoms share the space.", "Our own script averages the atoms' charges, and gives any maximum of the density on a bond between two like atoms of a non-metal or metalloid to those atoms.", "Electrons between the atoms, as in an electride, count as an atom's unless the density has a maximum there.", "The values leave out spin–orbit coupling.", "The remaining notes are on the crystal's structure and ground state.", "r²SCAN puts the magnetic metals Cr, Fe and Co too low in energy beside many of their compounds, so one that has been made can seem unstable, most of all where that element is among its competing phases.", "r²SCAN can give a metal moments that are too large, or that the real one lacks, and can choose the wrong order."], "structure": {"cell": {"a": 14.002, "b": 3.882, "c": 6.235, "beta": 106.38}, "sites": [["V", "4i", 0.2776, 0, 0.3482], ["Cr", "2a", 0, 0, 0], ["Pt", "4i", 0.1008, 0, 0.4556], ["Pt", "4i", 0.1811, 0, 0.9146], ["Pt", "4i", 0.3563, 0, 0.8003], ["Pt", "4i", 0.4545, 0, 0.2704]], "relaxed_in": "r²SCAN", "starting_structure": "a calculated one from the Alexandria database"}, "values": {"mean_charges_e": {"V": 1.39, "Cr": 1.16, "Pt": -0.49}, "charges_of_unlike_sites_e": {"Pt1": -0.54, "Pt2": -0.47, "Pt3": -0.56, "Pt4": -0.4}, "mean_basin_volumes_Å3": {"V": 9.0, "Cr": 9.7, "Pt": 16.9}}, "ground_state": {"method": "r²SCAN", "program": "our DFT code", "energy_above_hull_meV_per_atom": 42, "magnetic_order": "antiferromagnetic"}, "run_times": {"this_property": ["Our DFT code, r²SCAN single point with Bader charges (22 atoms, 294 k-points, spin-polarised): 83 s on 16 vCPUs (AMD EPYC)."]}}